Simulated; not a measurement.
{"formula": "Ru5Rh", "space_group": "Cm", "property": "optical response and colour of a metal", "method": {"name": "r²SCAN", "program": "dft", "known_error": "In our tests on 21 metals, its reflectance near 633 nm missed the measured one by 4 percentage points in the median, but by 19 to 28 in copper, TiN and AuAl₂, and in an earlier test by 38 in VN."}, "notes": ["The spectrum is that of independent particles, without local fields or spin–orbit coupling. The free electrons' damping isn't calculated, but taken as 0.1 eV. The transitions between bands are smeared by 0.1 eV, and their lifetimes, which would smooth peaks and dips, are left out.", "A reflectance is a flat surface's at normal incidence, and the colour is that of its mirror reflection in daylight. They and ε are means over polarisations. The film is free-standing and has that mean ε, and the sunlight is AM1.5G. The sphere is far smaller than the wavelength, and a value for a range is a mean over photon energy.", "The lowest plasmon is taken as the first energy at which ε₁ rises through zero with an ε₂ under 2, or under 5 if that zero is sharp. The strongest peak of energy loss can lie far higher. Over 8 eV ε₁ often grazes zero, so the plasmon can be many eV wide, and another zero could have counted. Its energy hasn't been tested against measurement."], "structure": {"cell": {"a": 9.743, "b": 2.703, "c": 6.34, "beta": 103.61}, "sites": [["Ru", "2a", 0, 0, 0], ["Ru", "2a", 0.0555, 0, 0.6158], ["Ru", "2a", 0.3323, 0, 0.6688], ["Ru", "2a", 0.6641, 0, 0.3356], ["Ru", "2a", 0.7201, 0, 0.9426], ["Rh", "2a", 0.3873, 0, 0.2787]], "relaxed_in": "r²SCAN", "starting_structure": "a calculated one from the Alexandria database"}, "values": {"unscreened_plasma_energy_of_free_electrons_eV": 7.41, "least_unscreened_plasma_energy_over_polarisations_eV": 6.66, "polarisation_of_plasmon_and_onset": "in the direction in which the crystal conducts best", "lowest_plasmon_eV": 10.55, "interband_onset_eV": null, "reflectance_percent": {"450 nm": 73, "550 nm": 72, "633 nm": 69, "650 nm": 69}, "permittivity_at_633_nm": {"ε1": -0.88, "ε2": 54}, "interband_ε2": {"0.5 eV": 95, "0.75 eV": 65, "1 eV": 53, "1.25 eV": 44, "1.5 eV": 45, "2 eV": 54, "3 eV": 34, "5 eV": 8.0}, "plasmonic_quality_−ε1/ε2_at_633_nm": 0.02, "colour_CIELAB": {"L*": 88, "a*": -2, "b*": -1, "C*": 2}, "sunlight_absorbed_by_an_opaque_piece_percent": 26, "daylight_through_a_10_nm_film_percent": 6, "width_of_hyperbolic_range_eV": 0.0, "absorption_of_a_small_sphere_in_water_um2_per_um3": {"400 to 700 nm": 5.4, "700 to 1350 nm": 2.6}, "mean_interband_ε2_from_800_to_2500_nm": 56}, "ground_state": {"method": "r²SCAN", "program": "dft", "energy_above_hull_meV_per_atom": 7, "magnetic_order": "none"}, "notes_on_the_results": {"notes": ["The free electrons' plasma energy is 7.41 eV (7.8 along b, 7.7 at 25° from a and 6.7 at 39° from c). The plasmon is given for light polarised in the direction in which the crystal conducts best. That polarisation's ε₁ first rises through zero at 1.26 eV, but with an ε₂ of 40 that is too damped to count as a plasmon. The lowest zero that is sharp, or has little loss, is the plasmon at 10.55 eV.", "Up to 8 eV, the mean ε₂ of the transitions between bands has a local peak of 56 at 2.2 eV. For light polarised in the direction in which the crystal conducts best, the ε₂ of the transitions between bands is already over 1 at 0.3 eV, the lowest energy that is looked at, so no onset is given. A clear window, in which it stays under 1 just above the plasmon, is looked for only where the plasmon lies under 5 eV.", "At 633 nm, by axis, ε is −18 + 46i at 27° from a, 7.3 + 58i along b and 8.4 + 59i at 40° from c. Depending on the polarisation, the reflectance runs from 68 to 73%, a contrast of 5 points.", "The absorption of a small sphere of it in water has no strong, clear peak between 0.5 and 5 eV, but rises to 30 μm² per μm³ by 5 eV. The sphere's plasmon needs ε₁ near −3.5 and a small ε₂.", "From 1.27 eV to 2.17 eV, ε₁ is negative for one polarisation and positive for another. But to count as hyperbolic it has to be larger in size than ε₂ in both, and no such range is 0.05 eV wide. Within that stretch it comes nearest at 1.56 eV, where ε is −24 + 50i at 29° from a and 12 + 48i along b."]}, "run_times": {"this_property": ["r²SCAN single point with independent-particle optics (6 atoms, 768 k-points, 384-point k-mesh for the optics, 108 bands, k·p interpolation between the k-points): 2.6 min on 4 vCPUs (AMD EPYC)."]}}